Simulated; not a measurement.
{"formula": "SrIrIn4", "space_group": "Pmma", "property": "surface energy and work function", "of": {"face": "(1 0 0)", "termination": "half a plane of In, with In at 0.58 Å and SrIrIn at 2.17 Å beneath it as cut"}, "method": {"name": "r²SCAN on a slab", "program": "dft", "known_error": "In our r²SCAN tests, work functions were 0.2 eV too low on average and up to 0.7 (37 faces of 16 crystals), and five elements' mean surface energies within 21% of measurement; compounds' are untested."}, "notes": ["The surface stress is rough: in our test on one face of a metal, it went from 0.8 to 1.9 N/m with the mesh and the thickness.", "The cut leaves half of one plane on each side, and a face that ends in a whole plane can have very different values.", "The cut breaks 20.9 In–In (3.11 to 3.36 Å), 15.0 Sr–In (3.57 to 3.74 Å) and 3.0 Ir–In (2.62 Å) bonds per nm², for the two new faces together.", "The slab is bare and stoichiometric. A learned potential (PET-OMat) chose its cut and starting positions, from which r²SCAN relaxed it. A reconstruction may have been missed, and no other thickness was tried.", "The values leave out spin–orbit coupling."], "structure": {"cell": {"a": 8.693, "b": 4.346, "c": 7.695}, "sites": [["Sr", "2e", 0.25, 0, 0.3948], ["Ir", "2e", 0.25, 0, 0.8107], ["In", "2a", 0, 0, 0], ["In", "2f", 0.25, 0.5, 0.0589], ["In", "4j", 0.067, 0.5, 0.6918]], "relaxed_in": "r²SCAN", "starting_structure": "a calculated one from the Materials Project", "slab": {"atoms": 48, "thickness_A": 17.4, "surface_cell": {"a": 4.35, "b": 15.39, "gamma": 90.0}}}, "values": {"surface_energy_J_per_m2": 1.01, "work_function_eV": 4.05, "tensile_surface_stress_averaged_over_directions_N_per_m": -0.1, "outer_atoms_move_out_from_slab_middle_A": {"In": 0.08}}, "ground_state": {"method": "r²SCAN", "program": "dft", "energy_above_hull_meV_per_atom": 0, "magnetic_order": "none"}, "notes_on_the_results": {"notes": ["Another cut of this face gives 1.02 J/m², as the mean of its two sides."]}, "run_times": {"this_property": ["The learned potential PET-OMat, first guess at the structure, which DFT may not use (12 atoms): 12 s on 4 vCPUs (Intel Xeon).", "The learned potential PET-OMat, screening and relaxations of candidate slabs, 3 runs (at most 112 atoms): from 59 s (1 face) to 3.4 min (13 faces) on 16 vCPUs (AMD EPYC), summing to 5.6 min.", "r²SCAN relaxation in a fixed cell, 5 runs (cell with vacuum): from 33 s (24 atoms, 45 k-points, 4 steps) to 2.2 min (48 atoms, 27 k-points, 8 steps) on 16 vCPUs (AMD EPYC), summing to 6.7 min.", "r²SCAN single point, 10 runs: from 22 s (12 atoms, 819 k-points) to 1.9 min (48 atoms, 52 k-points, cell with vacuum) on 16 vCPUs (AMD EPYC), summing to 9.5 min.", "Together these used 5.8 vCPU-hours.", "These runs were for 5 cuts of its faces together."]}}